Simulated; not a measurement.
{"formula": "MgHgSe2", "space_group": "Pmn2_1", "property": "dielectric response", "method": {"name": "r²SCAN perturbation theory for the field, and r²SCAN+rVV10 finite displacements for the vibrations, at 0 K", "program": "our DFT code", "known_error": "In our tests against measurements, in r²SCAN, electronic permittivities of main-group and closed-shell compounds were typically 4% too high (65 crystals), and static ones under 20 were 4% off (85, mostly measured at room temperature)."}, "notes": ["In our tests on crystals that have gaps under 1.5 eV and no Pb or Bi, the electronic permittivity was up to 40% off.", "The indices and the reflectance, at normal incidence, hold well below the gap and above the vibrations, and the polarisability is by Clausius and Mossotti's relation. A single permittivity is a mean over directions, and the single index and the reflectance follow from the mean electronic permittivity. The principal indices are listed lowest first, and the birefringence is their spread.", "Tensors have x along a and y in the plane of a and b, and a Born tensor is that of the atom at its site's listed position, with a row for each direction of the field. An element's sites are numbered in the structure's order.", "The listed frequencies are harmonic, at Γ and transverse, with each degenerate set given once. Stability away from Γ wasn't calculated.", "The static permittivity is for a cell that keeps its shape, so it leaves out any part from a piezoelectric strain.", "The values leave out spin–orbit coupling.", "The remaining notes are on the crystal's structure and ground state.", "Without spin–orbit coupling, a narrow gap in r²SCAN+rVV10 of a compound of Sb, Te, Hg or Tl can be too wide as well as too narrow."], "caution": "Some of these results are doubtful; see the notes after them.", "values": {"static_permittivity": 12.6, "electronic_permittivity": 6.72, "ionic_permittivity": 5.89, "refractive_index": 2.59, "principal_refractive_indices": [2.545, 2.558, 2.673], "birefringence": 0.128, "reflectance_below_the_gap": 0.197, "electronic_polarisability_Å3_per_formula_unit": 17.2, "static_permittivity_tensor": [[14.0, 0, 0], [0, 11.1, 0], [0, 0, 12.7]], "electronic_permittivity_tensor": [[7.15, 0, 0], [0, 6.55, 0], [0, 0, 6.48]], "born_charges_e": [{"site": "Mg", "mean": 1.98, "tensor": [[1.82, 0, 0], [0, 2.1, -0.26], [0, 0.47, 2.01]]}, {"site": "Hg", "mean": 2.63, "tensor": [[2.89, 0, 0], [0, 2.46, 0.26], [0, -0.4, 2.53]]}, {"site": "Se1", "mean": -2.39, "tensor": [[-2.67, 0, 0], [0, -2.19, 0.05], [0, -0.06, -2.31]]}, {"site": "Se2", "mean": -2.21, "tensor": [[-2.03, 0, 0], [0, -2.37, -0.13], [0, 0.07, -2.23]]}], "infrared_active_frequencies_cm-1": [25, 35, 50, 64, 100, 125, 137, 153, 161, 162, 163, 172, 270, 277, 284, 287, 299], "permittivity_that_each_adds": [0.5, 0.97, 0.2, 0.58, 0.4, 0.1, 0.97, 0.41, 0.13, 0.03, 0.36, 0.0, 0.04, 0.47, 0.35, 0.37, 0.01], "other_optical_frequencies_cm-1": [18, 65, 159, 278], "highest_polar_longitudinal_frequency_cm-1": 315}, "structure": {"cell": {"a": 4.28, "b": 8.49, "c": 6.04}, "sites": [["Mg", "2a", 0, 0.1226, 0], ["Hg", "2a", 0, 0.6329, 0.0058], ["Se", "2a", 0, 0.3696, 0.2439], ["Se", "2a", 0, 0.8865, 0.266]], "relaxed_in": "r²SCAN+rVV10", "starting_structure": "a calculated one from the Alexandria database"}, "ground_state": {"method": "r²SCAN+rVV10", "program": "our DFT code", "energy_above_hull_meV_per_atom": 35, "magnetic_order": "none"}, "repeats": [{"of": "the dielectric response", "report": ["The electronic permittivity wasn't repeated. In r²SCAN+rVV10 the least direct gap is only 0.89 eV, and under 1 eV VASP's response needs more k-points than we give it time for. The repeat of the ions' part gave nothing.", "The Born charges weren't repeated either, so only the lowest and highest transverse frequencies count as repeated.", "VASP calculated the vibrations at Γ from displacements in r²SCAN+rVV10, for the crystal as our DFT code relaxed it.", "Optical vibrations at Γ run from 18 to 299 cm⁻¹, and number 21. The lowest one's kinetic energy is 85% Hg and 15% Se, and the highest one's 92% Mg. In a polar crystal these are the transverse frequencies.", "The lowest frequency is too near zero to tell whether the crystal would distort, since for such a vibration a real one under 20 cm⁻¹ can't be told from an imaginary one."], "run_times": {"this_calculation": ["Our DFT code, r²SCAN+rVV10 finite-difference Γ-point phonons with their ground state (8 atoms, 384 k-points): 3.2 min on 16 vCPUs (AMD EPYC)."]}}], "notes_on_the_results": {"notes": ["The least direct gap is only 0.89 eV in r²SCAN+rVV10, whose gaps are usually too narrow, so the electronic permittivity and the figures that grow with it may be too large. In our tests r²SCAN's ε∞ was 7% above measurement in GaAs, but 29% in Cu₂O, whose band edge has d states.", "Of the 5.89 that the ions add to the mean permittivity, 0.97 comes from the vibration at 137 cm⁻¹ (kinetic energy 80% Se and 20% Hg), 0.97 from that at 35 cm⁻¹ (55% Se, 28% Hg and 17% Mg) and 0.58 from that at 64 cm⁻¹ (54% Se, 28% Hg and 18% Mg). The lowest vibration that adds 0.1 or more is at 25 cm⁻¹ (78% Hg and 19% Se), and adds 0.50. The polar vibrations' mean frequency, weighted by what each adds and taken over inverse squares, is 55 cm⁻¹.", "The lowest optical vibration's kinetic energy is 85% Hg and 15% Se, and the highest one's 92% Mg.", "The lowest frequency is too near zero to tell whether the crystal would distort, since for such a vibration a real one under 20 cm⁻¹ can't be told from an imaginary one."]}, "run_times": {"this_property": ["Our DFT code, r²SCAN+rVV10 finite-difference Γ-point phonons with their ground state (8 atoms, 108 k-points): 7 s on one H100 GPU.", "Our DFT code, r²SCAN DFPT permittivity and Born charges with their ground state (8 atoms, 108 k-points, 256-point k-mesh for the density and further k-points of its own for the field's response): 4.6 min on 4 vCPUs (Intel Xeon Platinum 8488C).", "Together these used 18 vCPU-minutes and 7 s of an H100."]}}